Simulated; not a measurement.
{"formula": "LaScNi2Si2", "space_group": "P-3m1", "property": "plasma frequency and Fermi velocity", "method": {"name": "r²SCAN", "program": "The DFT code and BoltzTraP2 26.3.1", "known_error": "In our tests on 28 metals, its plasma frequencies missed the measured ones by 13% in the median and were mostly too high, most of all in the magnets Fe and FeSn, at 1.7 and 2.6 times the measured."}, "notes": ["BoltzTraP2 interpolated the bands from 244 irreducible k-points. The sums over the Fermi surface are at 300 K, without spin–orbit coupling. The plasma frequency is Drude's, unscreened. All electrons are taken to have one mean free path λ, which isn't calculated. Correlations that make electrons heavier are left out."], "structure": {"cell": {"a": 4.14, "c": 7.088}, "sites": [["La", "1a", 0, 0, 0], ["Sc", "1b", 0, 0, 0.5], ["Ni", "2d", "1/3", "2/3", 0.3271], ["Si", "2d", "1/3", "2/3", 0.7001]], "relaxed_in": "r²SCAN", "starting_structure": "a calculated one from the Alexandria database"}, "values": {"plasma_frequency_eV": 3.87, "rms_fermi_velocity_1e5_m_per_s": 4.98, "resistivity_times_mean_free_path_1e-16_ohm_m2": 16.9, "lowest_plasma_frequency_eV": 3.41, "highest_plasma_frequency_eV": 4.07, "resistivity_times_mean_free_path_along_best_axis_1e-16_ohm_m2": 16.1, "resistivity_times_mean_free_path_along_worst_axis_1e-16_ohm_m2": 19.0}, "ground_state": {"method": "r²SCAN", "program": "dft", "energy_above_hull_meV_per_atom": 0, "magnetic_order": "none"}, "notes_on_the_results": {"notes": ["The plasma frequency is 4.07 eV in the ab plane and 3.41 along c, with a root mean square of 3.87. On their own k-mesh, these sums have 0.41 states per eV and atom at the Fermi level.", "The resistivity times λ is 16.1 × 10⁻¹⁶ Ω m² in the ab plane and 19.0 along c, with a harmonic mean of 16.9."]}, "run_times": {"this_property": ["r²SCAN single point with band energies, 3 runs (6 atoms, 450 k-points): from 9 s (bands at 94 k-points) to 27 s (bands at 320 k-points) on 4 vCPUs (AMD EPYC), summing to 53 s.", "BoltzTraP2, band interpolation and Boltzmann transport, 2 runs (6 atoms, 5 bands): 5 s (94 irreducible k-points) and 6 s (244 irreducible k-points) on 4 vCPUs (AMD EPYC).", "Together these used 4.3 vCPU-minutes."]}}